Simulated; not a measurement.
{"formula": "SrCa6Mg5", "space_group": "Cmmm", "property": "electric field gradients and quadrupole couplings", "method": {"name": "r²SCAN", "program": "dft", "known_error": "In our tests on 74 crystals, 83 quadrupole couplings of various elements lay typically 10% from the measured ones, and within 25% four times in five, though small ones can be far off."}, "notes": ["The gradients are for atoms at rest. Vzz is the tensor's principal value of largest size. A coupling is the size of eQVzz/h, for the isotope's tabulated quadrupole moment Q (Stone, IAEA, INDC(NDS)-0833, 2021). A site's number counts its element's sites in the structure's order."], "caution": "Some of these results are doubtful; see the notes after them.", "structure": {"cell": {"a": 5.681, "b": 16.933, "c": 8.453}, "sites": [["Sr", "2a", 0, 0, 0], ["Ca", "4l", 0, 0.5, 0.275], ["Ca", "8n", 0, 0.1742, 0.2658], ["Mg", "2d", 0, 0, 0.5], ["Mg", "4i", 0, 0.3364, 0], ["Mg", "4j", 0, 0.3361, 0.5]], "relaxed_in": "r²SCAN", "starting_structure": "a calculated one from the Alexandria database"}, "values": {"sites": {"Sr": {"Vzz_1e21_V_per_m2": -0.69, "asymmetry": 0.52, "isotope": "87Sr", "quadrupole_coupling_size_MHz": 5.11, "highest_NQR_line_MHz": 0.833}, "Ca1": {"Vzz_1e21_V_per_m2": -0.65, "asymmetry": 0.43, "isotope": "43Ca", "quadrupole_coupling_size_MHz": 0.638, "highest_NQR_line_MHz": 0.134}, "Ca2": {"Vzz_1e21_V_per_m2": 0.72, "asymmetry": 0.04, "isotope": "43Ca", "quadrupole_coupling_size_MHz": 0.707, "highest_NQR_line_MHz": 0.152}, "Mg1": {"Vzz_1e21_V_per_m2": -0.75, "asymmetry": 0.12, "Vzz_axis": "along c", "isotope": "25Mg", "quadrupole_coupling_size_MHz": 3.61, "highest_NQR_line_MHz": 1.08}, "Mg2": {"Vzz_1e21_V_per_m2": -0.25, "asymmetry": 0.85, "Vzz_axis": "along a", "isotope": "25Mg", "quadrupole_coupling_size_MHz": 1.22, "highest_NQR_line_MHz": 0.331}, "Mg3": {"Vzz_1e21_V_per_m2": 0.28, "asymmetry": 0.04, "Vzz_axis": "along c", "isotope": "25Mg", "quadrupole_coupling_size_MHz": 1.35, "highest_NQR_line_MHz": 0.404}}}, "ground_state": {"method": "r²SCAN", "program": "dft", "energy_above_hull_meV_per_atom": 56, "magnetic_order": "none"}, "notes_on_the_results": {"notes": ["At Mg1, a coarser mesh of k-points changes the gradient by 6%.", "At Sr, Ca1 and Ca2, a coarser mesh of k-points may change the gradient by up to a quarter, or by 0.04 × 10²¹ V/m² where it is small.", "Where the asymmetry is near 1, Vzz's sign and axis say little."]}, "run_times": {"this_property": ["r²SCAN single point with electric field gradients, 2 runs (12 atoms): 8 s (216 k-points) and 14 s (480 k-points) on 16 vCPUs (AMD EPYC)."]}}